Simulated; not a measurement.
{"formula": "ZnAl2Se4", "space_group": "I-4", "property": "point defect", "of": {"defect": "interstitial Al"}, "method": {"name": "HSE06 supercell at one k-point, with the atoms held where r²SCAN left them after a search in PBEsol, and corrected for its size", "program": "VASP 6.6.1, with our DFT code for the band gap and the permittivities, and pydefect 0.10.1 for the correction"}, "notes": ["Charges from +3 to −1 were calculated, in a supercell of 56 atoms whose images lie 11.1 Å apart. There, at one mean-value k-point, away from Γ, VASP relaxed twelve defect structures with PBEsol, and then, with r²SCAN, the best at each charge that the defect held. A relaxation stops, often at its first step in the second functional, once it is predicted to gain under 4 meV more in the first or 8 meV in the second, and that gain is counted. One that runs out of steps may have up to 50 meV left. The size correction (after Kumagai and Oba) uses a static permittivity of 8.3 to 8.4 by axis.", "Each charge's spin was chosen at a k-point that splits degenerate levels, and in PBEsol unless another came close there, so a higher one may be the true one. Only its likeliest places were calculated, so a lower one may have been missed. Only the nearest neighbours are listed, so longer bonds may be left out.", "The remaining notes are on the crystal's structure and ground state.", "The gap in r²SCAN is typically 20 to 30% too narrow, by our tests."], "caution": "Some of these results are doubtful; see the notes after them.", "structure": {"cell": {"a": 5.571, "c": 10.909}, "sites": [["Zn", "2a", 0, 0, 0], ["Al", "2b", 0, 0, 0.5], ["Al", "2c", 0, 0.5, 0.25], ["Se", "8g", 0.2385, 0.2511, 0.6313]], "relaxed_in": "r²SCAN", "starting_structure": "a measured one from the Crystallography Open Database"}, "values": {"host_band_gap_eV": 3.3, "stable_charges": [3, 1, 0], "transition_levels": [{"charges": "+3/+1", "above_valence_band_eV": 2.0, "below_conduction_band_eV": 1.3}, {"charges": "+1/0", "above_valence_band_eV": null, "below_conduction_band_eV": null}]}, "ground_state": {"method": "r²SCAN", "program": "our DFT code", "energy_above_hull_meV_per_atom": 0, "magnetic_order": "none"}, "notes_on_the_results": {"notes": ["VASP then ran HSE06 on five of the defect's structures and on the perfect cell, with the atoms held. Those are the states that were stable in r²SCAN or might become so, and the hybrid hasn't tested any other charge. The valence-band top is the perfect cell's highest level, moved by r²SCAN's step from its k-point to the true top, and the gap of 3.3 eV is HSE06's by our DFT code.", "A carrier is widely spread in the hybrid. In so small a cell its exchange with itself and the size correction then make its level too deep, so that isn't settled.", "As the Fermi level rises through the gap, the defect's charge goes from +3 to +1, then 0. (+3/+1) lies 2.00 eV above the valence-band top and 1.30 eV below the conduction-band bottom. It takes more than one electron at once (negative U), and there the charge +2 lies 0.29 eV higher. (+1/0) isn't settled, and came out 3.24 eV above the valence-band top and 0.06 eV below the conduction-band bottom. No negative state was found to be stable in the gap (though the crossing (0/−1) lies only 0.05 eV inside the conduction band).", "Counting from the valence-band top, the study from r²SCAN's energies, in the same gap, has (+3/+1) at 1.98 eV; (+1/0) shallow, about 0.045 eV from the conduction-band bottom by a hydrogen-like model.", "At a charge of +3, it has 4 Se at 2.41 Å. At a charge of +1, it has 3 Se at 2.46 Å and 2 Al at 2.67 to 2.85 Å. At a charge of 0, with one unpaired electron and 33% of the atoms' spin on two Al and one Se, it has 3 Se at 2.48 to 2.53 Å, 2 Al at 2.62 to 2.68 Å and 1 Zn at 2.99 Å.", "At a charge of 0 a carrier has a wide orbital, which in so small a cell gains up to 0.10 eV too much by exchange with itself, so it may be bound that much less.", "HSE06 often makes so wide a gap too narrow, by a few tenths of an eV or, in the widest, by over 2 eV, so levels may lie further from one edge or both than is given, and one just inside the true gap may be missed.", "The remaining notes are on the crystal's structure and ground state.", "Only estimates put some other structures of this formula higher, so one may still be lower. They rest partly on a stored DFT result in our DFT code's r²SCAN+rVV10, shifted by a fit to the scale of our DFT code's r²SCAN, and partly on a structure that a learned potential relaxed, and DFT didn't."], "on_the_method": {"known_error": "This sort of defect wasn't checked systematically, but donors' levels deeper than 0.1 eV were 0.3 eV from measured ones on average, and anion vacancies' 0.5 eV."}}, "run_times": {"this_property": ["Our DFT code, r²SCAN single point (7 atoms, 4×4×4 k-mesh): 7 s on 4 vCPUs (Intel Xeon 6975P-C).", "Our DFT code, HSE06 single point with band energies (7 atoms, 4×4×4 k-mesh, bands at 2 k-points): 39 s on 16 vCPUs (Intel Xeon).", "Our DFT code, r²SCAN single point with band energies (7 atoms, 128 k-points, bands at 4 k-points): 8 s on 4 vCPUs (Intel Xeon 6975P-C).", "Our DFT code, r²SCAN DFPT Γ-point phonons, permittivity and Born charges with their ground state (7 atoms, 5×5×5 k-mesh, further k-points of its own for the field's response): 28 s on 16 vCPUs (AMD EPYC).", "pydefect, finite-size charge corrections, 18 runs: 2 to 3 s each on 4 vCPUs, summing to 44 s.", "Its runs, timed or not, include those on the perfect crystal, and the semilocal search for the defect's structures."]}}